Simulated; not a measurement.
{"formula": "Sc3Au5", "space_group": "P4/mmm", "property": "plasma frequency and Fermi velocity", "method": {"name": "r²SCAN", "program": "The DFT code and BoltzTraP2 26.3.1", "known_error": "In our tests on 28 metals, its plasma frequencies missed the measured ones by 13% in the median and were mostly too high, most of all in the magnets Fe and FeSn, at 1.7 and 2.6 times the measured."}, "notes": ["BoltzTraP2 interpolated the bands from 140 irreducible k-points. The sums over the Fermi surface are at 300 K, without spin–orbit coupling. The plasma frequency is Drude's, unscreened. All electrons are taken to have one mean free path λ, which isn't calculated. Correlations that make electrons heavier are left out."], "structure": {"cell": {"a": 3.523, "c": 11.988}, "sites": [["Sc", "1a", 0, 0, 0], ["Sc", "2h", 0.5, 0.5, 0.3631], ["Au", "1b", 0, 0, 0.5], ["Au", "2g", 0, 0, 0.2493], ["Au", "2h", 0.5, 0.5, 0.1198]], "relaxed_in": "r²SCAN", "starting_structure": "a calculated one, made by putting other elements into a structure from the Materials Project or the Crystallography Open Database and relaxing it with the learned potential PET-OMat"}, "values": {"plasma_frequency_eV": 4.18, "rms_fermi_velocity_1e5_m_per_s": 5.28, "resistivity_times_mean_free_path_1e-16_ohm_m2": 15.5, "lowest_plasma_frequency_eV": 3.75, "highest_plasma_frequency_eV": 4.37, "resistivity_times_mean_free_path_along_best_axis_1e-16_ohm_m2": 14.5, "resistivity_times_mean_free_path_along_worst_axis_1e-16_ohm_m2": 18.0}, "ground_state": {"method": "r²SCAN", "program": "dft", "energy_above_hull_meV_per_atom": 9, "magnetic_order": "none"}, "notes_on_the_results": {"notes": ["The plasma frequency is 4.37 eV in the ab plane and 3.75 along c, with a root mean square of 4.18. On their own k-mesh, these sums have 0.45 states per eV and atom at the Fermi level.", "The resistivity times λ is 14.5 × 10⁻¹⁶ Ω m² in the ab plane and 18.0 along c, with a harmonic mean of 15.5."]}, "run_times": {"this_property": ["r²SCAN single point with band energies, 2 runs (8 atoms, 288 k-points): 13 s (bands at 63 k-points) and 16 s (bands at 140 k-points) on 4 vCPUs (AMD EPYC).", "r²SCAN single point with band energies (8 atoms, 288 k-points, bands at 320 k-points): 13 s on 16 vCPUs (AMD EPYC).", "BoltzTraP2, band interpolation and Boltzmann transport, 2 runs (8 atoms, 5 bands): 8 s (63 irreducible k-points) and 9 s (140 irreducible k-points) on 4 vCPUs (AMD EPYC).", "Together these used 6.5 vCPU-minutes."]}}